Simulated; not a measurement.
{"formula": "Rb3Au7", "space_group": "Cmmm", "property": "optical response and colour of a metal", "method": {"name": "r²SCAN", "program": "dft", "known_error": "In our tests on 21 metals, its reflectance near 633 nm missed the measured one by 4 percentage points in the median, but by 19 to 28 in copper, TiN and AuAl₂, and in an earlier test by 38 in VN."}, "notes": ["The spectrum is that of independent particles, without local fields or spin–orbit coupling. The free electrons' damping isn't calculated, but taken as 0.1 eV. The transitions between bands are smeared by 0.1 eV, and their lifetimes, which would smooth peaks and dips, are left out.", "A reflectance is a flat surface's at normal incidence, and the colour is that of its mirror reflection in daylight. They and ε are means over polarisations. The film is free-standing and has that mean ε, and the sunlight is AM1.5G. The sphere is far smaller than the wavelength, and a value for a range is a mean over photon energy. The dip is the lowest clear local minimum from 390 to 750 nm, and its place is only rough.", "r²SCAN puts the filled d bands of Au too high, so any transitions from them begin too low, in a true metal by some tenths of an eV.", "The lowest plasmon is taken as the first energy at which ε₁ rises through zero with an ε₂ under 2, or under 5 if that zero is sharp."], "values": {"unscreened_plasma_energy_of_free_electrons_eV": 3.39, "least_unscreened_plasma_energy_over_polarisations_eV": 2.5, "polarisation_of_plasmon_and_onset": "along c", "lowest_plasmon_eV": null, "interband_onset_eV": null, "reflectance_percent": {"450 nm": 46, "550 nm": 36, "633 nm": 33, "650 nm": 33}, "permittivity_at_633_nm": {"ε1": 3.8, "ε2": 7.5}, "dip_in_reflectance": {"wavelength_nm": 720, "reflectance_percent": 30}, "interband_ε2": {"0.5 eV": 24, "0.75 eV": 12, "1 eV": 11, "1.25 eV": 11, "1.5 eV": 7.8, "2 eV": 7.5, "3 eV": 8.1, "5 eV": 4.1}, "colour_CIELAB": {"L*": 67, "a*": 0, "b*": -10, "C*": 10}, "sunlight_absorbed_by_an_opaque_piece_percent": 56, "daylight_through_a_10_nm_film_percent": 42, "width_of_hyperbolic_range_eV": 0.14, "absorption_of_a_small_sphere_in_water_um2_per_um3": {"400 to 700 nm": 18, "700 to 1350 nm": 12}, "mean_interband_ε2_from_800_to_2500_nm": 13}, "structure": {"cell": {"a": 5.613, "b": 13.428, "c": 7.308}, "sites": [["Rb", "2a", 0, 0, 0], ["Rb", "4j", 0, 0.1631, 0.5], ["Au", "2c", 0.5, 0, 0.5], ["Au", "4e", 0.25, 0.25, 0], ["Au", "8n", 0, 0.3919, 0.1966]], "relaxed_in": "r²SCAN", "starting_structure": "a measured one from the Crystallography Open Database"}, "ground_state": {"method": "r²SCAN", "program": "dft", "energy_above_hull_meV_per_atom": 0, "magnetic_order": "none"}, "notes_on_the_results": {"notes": ["The free electrons' plasma energy is 3.39 eV (2.5 along a, 2.7 along b and 4.5 along c). The plasmon is given for light polarised along c, where the crystal conducts best. That polarisation's ε₁ first rises through zero at 1.62 eV, but with an ε₂ of 3.5 that is too damped to count as a plasmon. With such a loss a zero counts only if its width is under a fifth of its energy, and this one's width is 0.34 eV. That polarisation has no plasmon up to 20 eV.", "Up to 8 eV, the mean ε₂ of the transitions between bands has local peaks of 25 at 0.5 eV and 13 at 2.6 eV. For light polarised along c, the ε₂ of the transitions between bands is already over 1 at 0.3 eV, the lowest energy that is looked at, so no onset is given.", "At 633 nm, by axis, ε is 4.8 + 4.7i along a, −1.4 + 13i along b and 8.0 + 4.9i along c. Depending on the polarisation, it reflects 23% along a, 49% along b and 28% along c, a contrast of 26 points.", "Between 0.5 and 5 eV, a small sphere of it in water absorbs with its most prominent peak at 1.48 eV, where its cross-section for each volume is 20 μm² per μm³ and ε is −2.9 + 4.1i for the polarisation that absorbs most. By 5 eV that cross-section has risen further, to 75. The sphere's plasmon needs ε₁ near −3.5 and a small ε₂.", "From 0.77 eV to 0.91 eV the crystal is hyperbolic: ε₁ is negative for one polarisation and positive for another, and in both larger in size than ε₂. The loss matters least at 0.84 eV, where ε is 6.9 + 5.9i along a, −3.5 + 19i along b and −24 + 11i along c. Its lower end is set by the positive ε₁, and just beyond it ε is 4.0 + 4.2i along a. Its upper end is set by the positive ε₁, and just beyond it ε is 8.1 + 8.2i along a."]}, "run_times": {"this_property": ["r²SCAN single point with independent-particle optics (10 atoms, 240 k-points, 76 empty bands): 41 min on 4 vCPUs (AMD EPYC)."]}}